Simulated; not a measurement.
{"formula": "TiCoSb", "space_group": "F-43m", "property": "the elastic constants, and the bulk, shear and Young's moduli", "method": {"name": "small strains, starting from the crystal as relaxed in rVV10", "program": "VASP 6.6.1", "run_in": "rVV10", "as_run": ["VASP strained the relaxed crystal, in rVV10."], "in_general": "The cell is strained slightly along each independent direction, its atoms are relaxed, and the elastic constants are read from the stresses, in the ground state's own method and magnetic order. The moduli are Hill's means for a dense polycrystal at 0 K. They say how a perfect crystal gives at first, and nothing of when it yields or breaks. Our DFT code, VASP or ABINIT gives the forces and stresses, and our own scripts fit the constants to them. Outside our DFT code they also relax the atoms, and they correct VASP's stress for its cutoff."}, "notes": ["VASP strained the relaxed crystal, in rVV10."], "structure": {"cell": {"a": 5.928}, "sites": [["Ti", "4a", 0, 0, 0], ["Co", "4c", 0.25, 0.25, 0.25], ["Sb", "4b", 0.5, 0.5, 0.5]], "relaxed_in": "rVV10", "starting_structure": "a calculated one from the Materials Project"}, "values": {"bulk_modulus_in_GPa": 138, "shear_modulus_in_GPa": 72, "Young's_modulus_in_GPa": 184}, "notes_on_the_results": {"notes": ["Elastic constants in GPa (atoms relaxed under strains of about 1%): C₁₁ = 248, C₁₂ = 82.5, C₄₄ = 65.7.", "A polycrystal, by Hill's mean: bulk modulus 138 GPa, shear modulus 72.0 GPa, Young's modulus 184 GPa, Poisson's ratio 0.28."]}, "run_times": {"this_calculation": ["The learned potential PET-OMat, finite-difference Hessian to precondition DFT's relaxation, 2 runs (3 atoms): 9 s each on 4 vCPUs (AMD EPYC).", "VASP, rVV10 relaxation in a fixed cell for the elastic constants, 2 runs (3 atoms, 7×7×7 k-mesh, 3 steps): 78 to 80 s each on 16 vCPUs (Intel Xeon).", "Together these used 43 vCPU-minutes."]}}